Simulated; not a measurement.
{"material": "amorphous Si₀.₈Y₀.₂O₁.₃₈N₀.₃₅ on GaN", "family": "amorphous insulators on GaN and silicon carbide", "design": {"channel": "GaN", "host": "Si", "guest": "Y", "share": 0.2, "nitrogen": 0.2}, "what": "one cell of amorphous Si₀.₈Y₀.₂O₁.₃₈N₀.₃₅", "formula": "Y8N14O55Si32", "method": "Quenched from the melt with the learned potential PET-MAD, which also gave the vibrations, and relaxed with its cell in r²SCAN (our DFT code). The gap with vibrations is from one snapshot, so its difference from the gap at rest is noisy. A gap is at Γ. It passes over one filled level for every 20 anions, and up to as many empty ones that are spread over fewer than ten atoms. The optical permittivity is from r²SCAN in VASP.", "check_against_measurements": {"summary": "Barriers for holes were compared with 18 photoemission values from three groups, mostly of simple oxides on GaN. A change of insulator within one group's values was 0.63 eV off, against 1.03 eV for predicting no change, but among the metal oxides alone it was hardly better than predicting no change. Barriers for electrons failed the same check (1.6 eV off, no better than no change), and oxynitrides, the interface's own dipole and the other properties are unchecked.", "properties": {"barrier for holes": {"bar": "missed, with an error in a change of 0.63 eV, where 0.5 was allowed and predicting no change gives 1.03", "least_change_taken_as_resolved": "0.65 eV"}}, "failed": {"barrier for electrons": "an error in a change of 1.63 eV, against a bar of 0.50 and 1.60 for predicting no change"}}, "known_limit": "Against 12 measured cases on GaN and SiC, ten of this method's conduction edges were within about 0.8 eV, as often high as low. MgO's was about 3 eV too low, and that of an oxide of Al and Ti 1.5 eV too high. So a change in the barrier for electrons between insulators was no better than predicting none.", "caveats": ["By our own rule, a cell is partly crystallised if its cations' strongest Bragg peak is over half a perfect crystal's. Glassy ones have 0.15 to 0.4 of it, and some lie between.", "The hybrid's gaps of these glasses can miss those of real films by about 2 eV either way. Silica's is 9.9 eV against a measured 8.9 (Afanas'ev and Stesmans, 2000), and MgO's barriers on GaN are 2.3 eV for holes and 0.1 for electrons, against a measured 1.2 and 2.8 (Supardan and colleagues, 2019)."], "quench_ps": 13.8, "partly_crystallised": false, "density_g_cm3": 2.782, "optical_permittivity_zz": 2.591, "gap_ev": {"r2scan": 4.123, "hse06": 5.201, "dielectric_dependent_pbe0": 7.262, "dielectric_dependent_pbe0_with_vibrations": 7.719}, "cations": {"Si": {"anions_around": 3.969, "median_bond_angstrom": 1.642}, "Y": {"anions_around": 6.375, "median_bond_angstrom": 2.407}}, "largest_force_left_ev_angstrom": 0.043, "structure_from_learned_potential": {"lattice_angstrom": [[11.669, 0.0, 0.0], [0.0, 11.669, 0.0], [0.0, 0.0, 11.669]], "sites_fractional": [["O", 0.3225, 0.8081, 0.9529], ["O", 0.5975, 0.3792, 0.3985], ["O", 0.7712, 0.3832, 0.87], ["O", 0.2852, 0.8238, 0.6217], ["N", 0.2639, 0.7996, 0.2716], ["O", 0.0595, 0.753, 0.2483], ["Y", 0.4584, 0.7715, 0.2513], ["Y", 0.9049, 0.7452, 0.4015], ["Si", 0.8652, 0.6824, 0.8944], ["O", 0.2344, 0.2034, 0.5489], ["Si", 0.6583, 0.3945, 0.7881], ["O", 0.6861, 0.9694, 0.2191], ["N", 0.6635, 0.797, 0.3633], ["Si", 0.0066, 0.9017, 0.8571], ["Si", 0.4376, 0.2728, 0.7722], ["O", 0.9386, 0.5644, 0.402], ["Si", 0.19, 0.9015, 0.6867], ["Y", 0.7251, 0.1381, 0.1329], ["N", 0.5258, 0.8512, 0.0755], ["O", 0.5257, 0.4906, 0.5758], ["Si", 0.9959, 0.5169, 0.7123], ["Si", 0.1478, 0.8633, 0.2263], ["Si", 0.1768, 0.6864, 0.3098], ["O", 0.47, 0.3299, 0.2279], ["N", 0.0987, 0.6099, 0.6551], ["N", 0.2778, 0.0374, 0.0084], ["Si", 0.5075, 0.4798, 0.4389], ["O", 0.855, 0.1685, 0.4386], ["O", 0.3775, 0.4494, 0.4096], ["N", 0.1513, 0.4615, 0.476], ["Si", 0.0055, 0.7237, 0.6821], ["O", 0.3823, 0.1926, 0.8744], ["O", 0.9052, 0.8208, 0.9098], ["O", 0.7006, 0.0117, 0.4534], ["Y", 0.8849, 0.3016, 0.7403], ["O", 0.0155, 0.1904, 0.6673], ["Si", 0.9508, 0.0105, 0.2244], ["N", 0.0986, 0.9857, 0.1829], ["O", 0.4939, 0.9593, 0.3402], ["Si", 0.2474, 0.4451, 0.3613], ["N", 0.9215, 0.6354, 0.7684], ["O", 0.4645, 0.773, 0.4851], ["O", 0.2449, 0.3319, 0.2827], ["Si", 0.1729, 0.5965, 0.5349], ["Si", 0.3255, 0.9395, 0.9063], ["Si", 0.4376, 0.7469, 0.0108], ["Si", 0.9981, 0.0533, 0.6586], ["O", 0.6358, 0.1819, 0.303], ["O", 0.4041, 0.6679, 0.1175], ["O", 0.8524, 0.2202, 0.0221], ["Si", 0.9691, 0.2073, 0.3644], ["N", 0.1235, 0.9989, 0.6002], ["Si", 0.379, 0.7298, 0.5888], ["Si", 0.6257, 0.6126, 0.9074], ["O", 0.4642, 0.6824, 0.6863], ["O", 0.4645, 0.1469, 0.4604], ["O", 0.3575, 0.1321, 0.2618], ["O", 0.9632, 0.0158, 0.79], ["O", 0.9814, 0.3696, 0.1172], ["O", 0.5045, 0.6798, 0.9104], ["O", 0.0325, 0.4147, 0.7992], ["O", 0.7252, 0.7176, 0.8977], ["Si", 0.5927, 0.7155, 0.4555], ["Si", 0.3708, 0.1532, 0.0041], ["O", 0.655, 0.5393, 0.0164], ["O", 0.2595, 0.9637, 0.7885], ["O", 0.3199, 0.2541, 0.0835], ["O", 0.9803, 0.3422, 0.3801], ["O", 0.0844, 0.9411, 0.9628], ["Y", 0.7464, 0.8529, 0.0626], ["O", 0.1317, 0.6946, 0.4414], ["Si", 0.1365, 0.04, 0.0455], ["Y", 0.8124, 0.4362, 0.0489], ["O", 0.4953, 0.1043, 0.0566], ["O", 0.0772, 0.1317, 0.4111], ["Y", 0.6123, 0.2101, 0.5322], ["O", 0.3092, 0.6188, 0.5437], ["O", 0.889, 0.6104, 0.0063], ["O", 0.5444, 0.6027, 0.3792], ["O", 0.0764, 0.1638, 0.0381], ["Si", 0.6384, 0.9413, 0.3445], ["O", 0.6941, 0.3432, 0.1736], ["N", 0.9117, 0.9483, 0.352], ["Si", 0.3492, 0.2634, 0.2182], ["N", 0.9498, 0.431, 0.6019], ["Si", 0.5391, 0.9789, 0.003], ["O", 0.8852, 0.0136, 0.5854], ["O", 0.8792, 0.971, 0.1132], ["O", 0.4618, 0.967, 0.8867], ["O", 0.7061, 0.3272, 0.6726], ["O", 0.5032, 0.2025, 0.6746], ["Si", 0.183, 0.0899, 0.4961], ["Si", 0.9692, 0.2365, 0.0978], ["Si", 0.9907, 0.453, 0.464], ["Si", 0.5705, 0.5946, 0.6595], ["O", 0.9378, 0.7705, 0.5725], ["Si", 0.6017, 0.3103, 0.2703], ["N", 0.0805, 0.8268, 0.7544], ["O", 0.3316, 0.3515, 0.7304], ["O", 0.2235, 0.5608, 0.282], ["O", 0.2804, 0.0136, 0.4283], ["O", 0.5408, 0.3433, 0.8394], ["Y", 0.1702, 0.3286, 0.6571], ["Si", 0.4013, 0.0651, 0.376], ["O", 0.6537, 0.6705, 0.5714], ["N", 0.6326, 0.5414, 0.776], ["Si", 0.8435, 0.0281, 0.4531], ["N", 0.9396, 0.1598, 0.2275], ["O", 0.6752, 0.0029, 0.9857]]}, "structure_after_r2scan": {"lattice_angstrom": [[11.507, 0.233, 0.162], [0.233, 11.911, 0.014], [0.162, 0.014, 11.704]], "sites_fractional": [["O", 0.3236, 0.8157, 0.9598], ["O", 0.5993, 0.3789, 0.3926], ["O", 0.7666, 0.3802, 0.8649], ["O", 0.2791, 0.8211, 0.6129], ["N", 0.2639, 0.799, 0.277], ["O", 0.0599, 0.7554, 0.245], ["Y", 0.4626, 0.7819, 0.2529], ["Y", 0.9127, 0.7461, 0.41], ["Si", 0.8678, 0.6786, 0.9025], ["O", 0.2271, 0.1946, 0.5628], ["Si", 0.6535, 0.398, 0.7844], ["O", 0.6839, 0.9675, 0.2197], ["N", 0.6694, 0.7982, 0.3641], ["Si", 0.0049, 0.8955, 0.8634], ["Si", 0.4413, 0.2708, 0.7709], ["O", 0.9373, 0.5658, 0.4007], ["Si", 0.188, 0.8982, 0.6888], ["Y", 0.7212, 0.1347, 0.1278], ["N", 0.5291, 0.8551, 0.0732], ["O", 0.5263, 0.495, 0.57], ["Si", 0.9987, 0.5191, 0.7128], ["Si", 0.1479, 0.8634, 0.2269], ["Si", 0.1777, 0.6872, 0.3063], ["O", 0.4691, 0.3209, 0.2254], ["N", 0.1029, 0.6077, 0.6542], ["N", 0.2772, 0.0398, 0.0016], ["Si", 0.5128, 0.4848, 0.4331], ["O", 0.8494, 0.168, 0.4446], ["O", 0.3833, 0.4591, 0.3976], ["N", 0.1534, 0.4643, 0.4703], ["Si", 0.0102, 0.7226, 0.6884], ["O", 0.3823, 0.1959, 0.8735], ["O", 0.9097, 0.8131, 0.9241], ["O", 0.6988, 0.0119, 0.4528], ["Y", 0.8817, 0.3116, 0.7276], ["O", 0.0007, 0.1806, 0.676], ["Si", 0.951, 0.0148, 0.2274], ["N", 0.1, 0.9843, 0.1805], ["O", 0.495, 0.9632, 0.3485], ["Si", 0.2514, 0.45, 0.3545], ["N", 0.9267, 0.6364, 0.7749], ["O", 0.4647, 0.7693, 0.4779], ["O", 0.2458, 0.3355, 0.2839], ["Si", 0.1737, 0.5951, 0.5299], ["Si", 0.3288, 0.9401, 0.9031], ["Si", 0.4416, 0.7537, 0.0133], ["Si", 0.9855, 0.0472, 0.6657], ["O", 0.6415, 0.1826, 0.3013], ["O", 0.4137, 0.6778, 0.1227], ["O", 0.8513, 0.2194, 0.0276], ["Si", 0.9663, 0.2079, 0.3706], ["N", 0.1162, 0.9948, 0.6064], ["Si", 0.3763, 0.7276, 0.5809], ["Si", 0.6265, 0.615, 0.9034], ["O", 0.4589, 0.6821, 0.6808], ["O", 0.4621, 0.1569, 0.4592], ["O", 0.355, 0.1317, 0.266], ["O", 0.9485, 0.0011, 0.7934], ["O", 0.9768, 0.3658, 0.1192], ["O", 0.5048, 0.6871, 0.9082], ["O", 0.0332, 0.4143, 0.7957], ["O", 0.7263, 0.7155, 0.9004], ["Si", 0.5984, 0.7128, 0.4509], ["Si", 0.3673, 0.1526, 0.0013], ["O", 0.6515, 0.5367, 0.0086], ["O", 0.2641, 0.9561, 0.7844], ["O", 0.3156, 0.2497, 0.0856], ["O", 0.9769, 0.3402, 0.3894], ["O", 0.0837, 0.9439, 0.9608], ["Y", 0.7517, 0.8569, 0.0685], ["O", 0.1258, 0.6918, 0.4378], ["Si", 0.1347, 0.0387, 0.0432], ["Y", 0.8086, 0.4308, 0.0442], ["O", 0.4939, 0.1018, 0.0513], ["O", 0.0749, 0.1315, 0.4195], ["Y", 0.6144, 0.2096, 0.5286], ["O", 0.3102, 0.6207, 0.5329], ["O", 0.8874, 0.6032, 0.0115], ["O", 0.5572, 0.6025, 0.3745], ["O", 0.0748, 0.162, 0.0393], ["Si", 0.6407, 0.9404, 0.3474], ["O", 0.6909, 0.3417, 0.1678], ["N", 0.9152, 0.9507, 0.3542], ["Si", 0.348, 0.2592, 0.2182], ["N", 0.9528, 0.4396, 0.6015], ["Si", 0.5416, 0.9782, 0.9979], ["O", 0.8764, 0.0123, 0.5884], ["O", 0.8781, 0.9806, 0.1176], ["O", 0.4667, 0.9654, 0.8824], ["O", 0.7013, 0.3348, 0.6652], ["O", 0.5137, 0.1955, 0.6789], ["Si", 0.1774, 0.0867, 0.5063], ["Si", 0.9665, 0.2355, 0.1029], ["Si", 0.9914, 0.4555, 0.4622], ["Si", 0.5699, 0.5946, 0.6546], ["O", 0.9421, 0.7718, 0.5806], ["Si", 0.602, 0.3082, 0.2678], ["N", 0.0844, 0.8209, 0.7612], ["O", 0.3364, 0.3495, 0.7225], ["O", 0.2227, 0.5624, 0.2744], ["O", 0.2829, 0.0164, 0.4374], ["O", 0.5364, 0.3463, 0.836], ["Y", 0.1732, 0.3293, 0.6603], ["Si", 0.4009, 0.0708, 0.3826], ["O", 0.6559, 0.6674, 0.5675], ["N", 0.6305, 0.5433, 0.7724], ["Si", 0.8424, 0.0291, 0.4558], ["N", 0.9417, 0.1617, 0.2339], ["O", 0.6797, 0.9996, 0.9833]]}, "run_times": ["r²SCAN and HSE06 on the channel's crystal in our DFT code (4 atoms): 11 s on 16 vCPUs (Intel Xeon).", "melt, quench and vibrations of the glass with PET-MAD, 6 runs (109 atoms): 800 to 2,280 s each on 4 vCPUs (AMD EPYC, Intel Xeon).", "r²SCAN relaxation of the glass in our DFT code, 6 runs (109 atoms): 178 to 402 s each on 16 vCPUs (AMD EPYC).", "levels of the glass in our DFT code, once with HSE06 and twice with dielectric-dependent PBE0, 6 runs (109 atoms): 219 to 388 s each on 16 vCPUs (AMD EPYC, Intel Xeon).", "melt and quench of the insulator on the channel with PET-MAD, 10 runs (299 atoms): 759 to 1,941 s each on 16 vCPUs (AMD EPYC, Intel Xeon).", "r²SCAN relaxation of the stack in our DFT code, 10 runs (389 atoms): 534 to 835 s each on 16 vCPUs (AMD EPYC)."]}